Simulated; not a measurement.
{"formula": "Ca2Au7Ga", "space_group": "P-4m2", "property": "orbital make-up of the electronic states", "method": {"name": "r²SCAN, with Löwdin's projections of the states", "program": "our DFT code", "known_error": "In our tests on 61 crystals, our DFT code and VASP agreed within 0.05 eV on a centre and 1 point on a share nine times in ten, but another choice of orbitals often changes a share by 10 to 60% of itself, and typically moves a centre by 0.1 eV, or by 0.3 for an early metal's d and 0.7 for a metal's p."}, "notes": ["Our DFT code projects the states on free atoms' orbitals, made orthogonal by Löwdin's method, and our own script averages over energy, so counts and shares are approximate.", "A shell's centre is the mean energy of the middle 80% of its filled states, over all its element's atoms, and its marks are the means around their 10% and 90% points. Its count includes its share of the bonds, so a formally empty shell has one too.", "Energies are from the Fermi level, and states are counted down to −12 eV, or −17 for Ga 4s and Ga 4p. A shell may have gaps between its marks, so its centre is a mean and needn't be a level. Weight in a distant band can pull a mark far out, and the centre too.", "Densities of states are of both spins, and are converged to about 5%, except beside narrow peaks and in dips. Those at the Fermi level are averaged over about 0.1 eV, so beside a steep edge they take in its tail.", "The empty d shell of Ca is projected on for the shares, and not for the counts.", "The d shell of Ca is wide enough to take in part of the neighbours' states, so its weight at the Fermi level can be too high.", "These states are calculated without spin–orbit coupling, which would split Au 5d."], "caution": "Some of these results are doubtful; see the notes after them.", "structure": {"cell": {"a": 3.972, "c": 13.284}, "sites": [["Ca", "2g", 0, 0.5, 0.2485], ["Au", "1a", 0, 0, 0], ["Au", "1b", 0.5, 0.5, 0], ["Au", "1c", 0.5, 0.5, 0.5], ["Au", "2g", 0, 0.5, 0.6457], ["Au", "2g", 0, 0.5, 0.8478], ["Ga", "1d", 0, 0, 0.5]], "relaxed_in": "r²SCAN", "starting_structure": "a calculated one from the Alexandria database"}, "values": {"filled_shells": {"Au 5d": {"electrons_per_atom": 9.8, "centre_eV": -4.54, "lower_mark_eV": -6.1, "upper_mark_eV": -2.8}, "Ga 4s": {"electrons_per_atom": 1.5, "centre_eV": -6.06, "lower_mark_eV": -9.1, "upper_mark_eV": -1.1}, "Ga 4p": {"electrons_per_atom": 2.4, "centre_eV": -3.59, "lower_mark_eV": -6.9, "upper_mark_eV": -0.3}}, "states_at_the_fermi_level_per_eV_per_atom": 0.28, "mean_states_per_eV_per_atom_in_ranges_from_the_fermi_level": {"−1.5 to 0 eV": 0.27, "−0.3 to 0 eV": 0.33, "0 to 0.3 eV": 0.32, "0 to 1.5 eV": 0.37}, "shares_at_the_fermi_level_percent": {"Ga 4p": 17, "Ca 3d": 17, "Au 5d": 16, "Ga 4s": 3, "the rest": 47}, "states_at_the_fermi_level_per_eV_per_atom_of_its_element": {"Ca 3d": 0.23, "Au 5d": 0.063, "Ga 4s": 0.087, "Ga 4p": 0.49}}, "ground_state": {"method": "r²SCAN", "program": "our DFT code", "energy_above_hull_meV_per_atom": 75, "magnetic_order": "none"}, "notes_on_the_results": {"notes": ["Within 1.5 eV of the Fermi level the density of states, per eV and atom and averaged over about 0.1 eV, is highest (0.46) at −0.35 eV. Within 1.5 eV of the Fermi level it is lowest (0.13) at −0.85 eV.", "The rest of the states lies in shells that aren't named, such as most elements' outer s, or in no orbital, as between the atoms. At the Fermi level it is so large that the named shells are a poor description. Most metals' empty p shells aren't projected on, so their neighbours' counts and shares take in part of that weight."]}, "run_times": {"this_property": ["Our DFT code, r²SCAN single point with density of states, 2 runs (10 atoms, 243 k-points, 1,445-point k-mesh for the density of states): 21 to 25 s each on 16 vCPUs (AMD EPYC).", "Of these, the runs added for the analysis of the shells (methods run: r²SCAN) used 5.6 vCPU-minutes.", "Of these, the runs added for the analysis of the Fermi level (methods run: r²SCAN) used 6.7 vCPU-minutes.", "A calculation may also rest on runs that weren't added for it."]}}